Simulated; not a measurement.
{"material": "amorphous SiO₂/largely crystalline HfO₂ with an oxide layer of 75% W and 25% Na", "family": "dipole layers between amorphous silica and largely crystalline hafnia", "design": {"dopant": "W", "codopant": "Na", "share": 25}, "added_cations_1e14_per_cm2": {"Na": 1.81, "W": 5.44}, "method": "Learned potentials made this structure. NEP89 quenched the two films, and PET-MAD relaxed them, and then, with every mass set to 25 u, melted the middle of the stack at 5000 K, held it at 3200 K for 4.5 ps, cooled it to 1400 K in 9 ps and then to 100 K, and relaxed it. r²SCAN at 500 eV (PAW, Γ point, dipole correction) then relaxed it for up to 12 steps, towards 0.12 eV/Å. Atoms tagged 0 stayed where the potentials put them, and those tagged 2 moved as one body. The undoped stacks' and crystalline oxides' values were calculated beforehand in the DFT code, with the same PAW files. A threshold shift is the vacuum step of a blank, which is the same stack with a layer of HfO₂, less this stack's.", "check_against_measurements": "This method missed its check: for six elements, differences between mean shifts were 0.32 V off, where 0.25 was allowed and predicting no change gives 0.44. That supports a large change's direction, and not its size. The other quantities are unchecked. No measured shift was compared for Na. No measured shift was compared for W.", "limits": "There is no silicon channel, gate metal or fixed charge, and the layer was put at the interface by hand. The potentials have no explicit long-range electrostatics. PET-MAD's energies favour large dipoles more than r²SCAN's do, so it probably exaggerates differences between layers. The slab's free faces can set its gap. The melt's height is fixed by an assumed volume for each oxide, which the added thickness mostly repeats.", "note": "This is one small glass. Its step scatters from glass to glass by 0.6 to 1.2 V, depending on the layer, so only the mean of many is a prediction. A state's shares are as the DFT code divides it among the atoms, and another division would give other shares.", "zero_of_the_shifts": "The blank only adds HfO₂ to HfO₂, which should shift nothing, yet its vacuum step lies 0.26 ± 0.05 V from that of the stack with no layer, for an unknown cause. So the zero of these shifts is unsure by about that much, and those from the blank were mostly more negative than the measured ones.", "threshold_shift_of_all_cells_V": {"mean": -0.614, "standard_error": 0.08, "cells": 126, "mean_from_the_stack_with_no_layer": -0.355}, "r2SCAN": {"vacuum_step_hafnia_less_silica_eV": -1.445, "slab_gap_eV": 3.224, "highest_filled_state_shares": {"Si": 0.04, "O": 0.95, "Hf": 0.01, "W": 0.0, "Na": 0.0}, "lowest_empty_state_shares": {"Si": 0.03, "O": 0.42, "Hf": 0.01, "W": 0.54, "Na": 0.0}, "threshold_shift_V": -0.338, "largest_force_left_eV_per_angstrom": 0.392, "dopants": {"Na": {"effective_coordination_number": 4.04, "oxygen_bond_angstrom": 2.32, "share_of_its_oxygens_on_Si": 0.0, "share_of_its_oxygens_on_Hf": 0.5}, "W": {"effective_coordination_number": 4.0, "oxygen_bond_angstrom": 1.79, "share_of_its_oxygens_on_Si": 0.17, "share_of_its_oxygens_on_Hf": 0.43}}, "Si_O_Si_bridges": 44, "oxygens_on_one_Si": 8, "O_O_bonds": 0}, "structure_from_the_learned_potentials": {"cell_angstrom": [10.5, 10.5, 30.0], "elements": "Si Si Si O O Si O Si O O O O O Si O Si O Si O O O Si O O Si O O O O O Si Si Si O Si Si O Si O O O O Si O Si O O O O O Si Si O O O Si Si O O O Si O O Si O O O O O O O O O O Hf O Hf Hf Hf O O Hf O O O O O O Hf Hf O Hf Hf O O Hf Hf O O Hf Hf Hf O O O Hf O Hf O Hf Hf O O O O O Hf O O Hf O O O O O O O O O O Hf O O O O O Hf O O Hf O O O Hf O O O O W O O W O Na W O W O W O O O O O O O Na O W O O", "tags": "011111111000010101011101111100100011001111100111110000000001000010010111211122221121122112212122121221212111221211121122111121211211222121222221111111111111111111111111111", "positions_angstrom": [[6.223, 4.49, 6.453], [6.09, 4.29, 9.548], [8.436, 2.732, 10.519], [3.433, 2.658, 12.322], [9.306, 4.581, 14.22], [1.163, 5.575, 10.739], [0.901, 5.013, 9.26], [0.167, 5.033, 13.454], [10.484, 5.414, 11.902], [4.187, 0.811, 5.802], [7.568, 8.087, 5.904], [6.368, 3.982, 7.98], [7.666, 4.291, 5.705], [4.04, 6.63, 13.839], [9.73, 7.758, 7.385], [4.649, 2.253, 11.31], [4.166, 2.169, 7.996], [7.295, 1.735, 13.031], [9.373, 4.705, 7.639], [8.514, 2.226, 12.057], [4.788, 9.56, 12.544], [3.807, 8.645, 11.672], [4.89, 8.663, 6.257], [3.188, 6.776, 15.332], [8.367, 8.654, 11.184], [5.635, 5.802, 9.728], [7.588, 7.398, 10.468], [7.344, 9.95, 10.782], [3.679, 10.112, 8.096], [10.27, 10.38, 7.112], [7.446, 0.092, 9.275], [9.988, 9.17, 8.126], [6.169, 7.696, 6.713], [6.127, 0.39, 8.278], [6.095, 7.331, 9.815], [2.841, 4.113, 12.707], [9.416, 6.224, 5.355], [9.2, 7.764, 5.85], [9.867, 3.223, 10.002], [1.443, 4.025, 13.594], [3.248, 7.427, 12.66], [10.012, 8.859, 10.916], [1.075, 8.664, 10.355], [8.571, 9.499, 8.803], [10.389, 3.931, 8.652], [4.806, 8.073, 10.478], [8.018, 1.58, 9.473], [7.435, 3.985, 10.391], [1.405, 7.112, 10.501], [8.091, 8.377, 12.714], [9.216, 4.729, 6.009], [3.746, 9.859, 6.476], [6.428, 7.874, 8.336], [5.076, 3.48, 5.847], [2.205, 9.547, 5.935], [0.645, 10.102, 5.779], [0.906, 2.618, 6.11], [0.977, 9.071, 8.746], [0.717, 1.18, 5.307], [4.916, 3.444, 10.261], [3.995, 2.358, 6.376], [5.842, 6.102, 6.414], [2.51, 2.918, 5.984], [4.596, 0.791, 8.758], [4.386, 0.957, 10.352], [0.59, 2.769, 7.73], [10.373, 3.712, 5.433], [2.404, 9.32, 11.061], [10.183, 8.895, 5.084], [5.478, 7.241, 14.004], [5.932, 2.025, 12.232], [2.466, 4.843, 11.323], [9.769, 4.722, 23.094], [0.036, 1.65, 15.211], [8.271, 4.778, 18.784], [2.622, 6.298, 19.066], [1.02, 0.587, 23.387], [6.269, 8.495, 24.484], [2.765, 3.248, 24.486], [6.269, 9.969, 23.094], [4.559, 3.276, 21.132], [9.753, 2.381, 20.716], [6.268, 1.996, 22.901], [1.089, 3.596, 20.998], [4.857, 8.247, 20.131], [4.517, 1.952, 24.859], [1.018, 1.957, 24.859], [4.504, 0.723, 21.264], [6.134, 2.16, 20.686], [9.768, 3.25, 24.486], [2.77, 9.972, 23.1], [9.598, 7.317, 20.825], [6.265, 3.247, 24.486], [0.029, 9.414, 14.78], [1.018, 7.205, 24.86], [9.772, 8.5, 24.488], [6.446, 9.024, 13.611], [2.769, 1.999, 22.901], [0.985, 7.778, 16.878], [4.518, 0.585, 23.386], [4.516, 5.833, 23.379], [8.229, 10.118, 19.656], [6.272, 7.245, 22.897], [4.506, 6.046, 21.311], [8.014, 1.952, 24.857], [1.05, 10.407, 19.424], [6.33, 0.327, 19.422], [2.808, 2.431, 20.856], [8.019, 7.202, 24.853], [1.018, 5.838, 23.383], [6.282, 6.861, 20.716], [1.014, 4.399, 24.912], [7.813, 3.288, 20.224], [5.225, 2.626, 18.765], [2.637, 3.599, 18.946], [4.517, 4.393, 24.907], [1.089, 4.999, 19.455], [1.036, 6.351, 21.153], [9.774, 2.001, 22.902], [2.769, 8.497, 24.486], [10.166, 9.1, 20.147], [2.486, 9.102, 20.029], [8.15, 3.584, 17.028], [8.106, 0.919, 21.271], [8.017, 4.394, 24.908], [8.091, 5.957, 21.296], [9.771, 9.972, 23.099], [7.745, 8.352, 20.497], [10.046, 3.651, 19.05], [6.268, 4.719, 23.094], [4.374, 10.112, 19.585], [3.898, 5.024, 13.532], [4.52, 7.2, 24.853], [2.767, 7.249, 22.899], [9.779, 7.251, 22.9], [2.818, 1.054, 19.329], [8.017, 5.834, 23.381], [9.728, 1.022, 19.219], [2.765, 4.721, 23.097], [8.018, 0.583, 23.386], [4.52, 9.642, 24.911], [8.017, 9.644, 24.912], [1.021, 9.647, 24.916], [2.99, 7.269, 20.71], [0.862, 10.45, 17.368], [7.307, 2.769, 14.346], [5.316, 9.92, 15.186], [5.107, 1.901, 16.257], [7.736, 7.876, 16.892], [4.137, 4.462, 16.79], [2.652, 0.064, 14.884], [7.865, 4.154, 15.336], [0.963, 0.996, 21.187], [0.237, 2.671, 17.189], [4.146, 0.409, 16.01], [6.542, 5.717, 19.125], [1.488, 6.43, 15.981], [0.525, 6.343, 14.421], [3.855, 3.002, 17.647], [6.104, 7.957, 17.454], [1.153, 5.035, 17.034], [8.573, 9.172, 17.832], [8.402, 6.159, 16.974], [6.531, 5.19, 15.301], [9.797, 6.135, 19.22], [7.381, 0.314, 13.648], [4.611, 6.39, 17.739], [7.702, 8.408, 15.243], [0.882, 0.166, 15.56], [4.032, 10.012, 17.543], [2.697, 1.908, 16.696]]}, "structure_after_r2SCAN": {"cell_angstrom": [10.5, 10.5, 30.0], "elements": "Si Si Si O O Si O Si O O O O O Si O Si O Si O O O Si O O Si O O O O O Si Si Si O Si Si O Si O O O O Si O Si O O O O O Si Si O O O Si Si O O O Si O O Si O O O O O O O O O O Hf O Hf Hf Hf O O Hf O O O O O O Hf Hf O Hf Hf O O Hf Hf O O Hf Hf Hf O O O Hf O Hf O Hf Hf O O O O O Hf O O Hf O O O O O O O O O O Hf O O O O O Hf O O Hf O O O Hf O O O O W O O W O Na W O W O W O O O O O O O Na O W O O", "tags": "011111111000010101011101111100100011001111100111110000000001000010010111211122221121122112212122121221212111221211121122111121211211222121222221111111111111111111111111111", "positions_angstrom": [[6.223, 4.49, 6.453], [6.117, 4.305, 9.549], [8.452, 2.743, 10.52], [3.431, 2.618, 12.254], [9.628, 4.557, 14.271], [1.239, 5.6, 10.694], [0.891, 5.034, 9.239], [0.412, 5.181, 13.483], [10.634, 5.49, 11.935], [4.187, 0.811, 5.802], [7.568, 8.087, 5.904], [6.368, 3.982, 7.98], [7.666, 4.291, 5.705], [4.304, 6.551, 13.639], [9.73, 7.758, 7.385], [4.694, 2.226, 11.301], [4.166, 2.169, 7.996], [7.314, 1.804, 13.071], [9.373, 4.705, 7.639], [8.519, 2.248, 12.063], [4.829, 9.58, 12.569], [3.861, 8.676, 11.666], [4.89, 8.663, 6.257], [3.53, 6.567, 15.151], [8.402, 8.696, 11.203], [5.662, 5.815, 9.769], [7.598, 7.442, 10.51], [7.383, 9.994, 10.796], [3.679, 10.112, 8.096], [10.27, 10.38, 7.112], [7.453, 0.108, 9.274], [9.988, 9.17, 8.126], [6.169, 7.696, 6.713], [6.127, 0.39, 8.278], [6.121, 7.349, 9.825], [3.004, 4.136, 12.591], [9.416, 6.224, 5.355], [9.2, 7.764, 5.85], [9.89, 3.222, 10.009], [1.716, 4.217, 13.625], [3.367, 7.391, 12.606], [10.053, 8.849, 10.92], [1.114, 8.672, 10.348], [8.571, 9.499, 8.803], [10.389, 3.931, 8.652], [4.841, 8.133, 10.453], [8.016, 1.602, 9.469], [7.469, 4.008, 10.383], [1.506, 7.129, 10.44], [8.167, 8.494, 12.753], [9.216, 4.729, 6.009], [3.746, 9.859, 6.476], [6.428, 7.874, 8.336], [5.076, 3.48, 5.847], [2.205, 9.547, 5.935], [0.645, 10.102, 5.779], [0.906, 2.618, 6.11], [0.977, 9.071, 8.746], [0.717, 1.18, 5.307], [4.97, 3.417, 10.254], [3.995, 2.358, 6.376], [5.842, 6.102, 6.414], [2.51, 2.918, 5.984], [4.596, 0.791, 8.758], [4.436, 0.926, 10.357], [0.59, 2.769, 7.73], [10.373, 3.712, 5.433], [2.43, 9.331, 11.09], [10.183, 8.895, 5.084], [5.727, 7.192, 13.765], [5.942, 2.057, 12.279], [2.543, 4.829, 11.217], [10.212, 5.044, 23.273], [0.168, 1.687, 15.555], [8.719, 5.057, 18.854], [3.062, 6.529, 19.269], [1.463, 0.909, 23.566], [6.712, 8.817, 24.663], [3.208, 3.571, 24.665], [6.712, 10.291, 23.274], [4.997, 3.558, 21.263], [10.163, 2.677, 20.862], [6.711, 2.319, 23.08], [1.527, 3.869, 21.134], [5.281, 8.523, 20.371], [4.96, 2.274, 25.038], [1.462, 2.279, 25.038], [4.91, 1.016, 21.431], [6.575, 2.433, 20.843], [10.212, 3.573, 24.665], [3.213, 10.294, 23.279], [10.034, 7.57, 20.996], [6.709, 3.569, 24.665], [-0.096, 9.427, 15.243], [1.462, 7.527, 25.039], [10.215, 8.822, 24.667], [6.507, 9.088, 13.661], [3.212, 2.321, 23.08], [1.72, 8.046, 16.728], [4.961, 0.907, 23.565], [4.959, 6.156, 23.558], [8.66, 10.388, 19.808], [6.715, 7.567, 23.076], [4.952, 6.321, 21.496], [8.458, 2.274, 25.036], [1.488, 10.658, 19.678], [6.74, 0.577, 19.623], [3.26, 2.689, 21.016], [8.463, 7.524, 25.032], [1.461, 6.16, 23.562], [6.727, 7.122, 20.879], [1.458, 4.721, 25.092], [8.257, 3.565, 20.353], [5.646, 2.854, 18.925], [3.05, 3.807, 19.022], [4.96, 4.715, 25.086], [1.524, 5.255, 19.612], [1.469, 6.617, 21.338], [10.218, 2.323, 23.081], [3.212, 8.82, 24.665], [10.571, 9.356, 20.302], [2.921, 9.384, 20.314], [8.512, 3.884, 17.059], [8.526, 1.212, 21.437], [8.46, 4.717, 25.087], [8.529, 6.26, 21.499], [10.214, 10.294, 23.278], [8.185, 8.605, 20.604], [10.475, 3.908, 19.141], [6.711, 5.041, 23.273], [4.808, 10.353, 19.765], [4.232, 4.969, 13.24], [4.963, 7.522, 25.032], [3.21, 7.571, 23.078], [10.222, 7.573, 23.079], [3.272, 1.316, 19.455], [8.46, 6.156, 23.56], [10.175, 1.291, 19.43], [3.208, 5.043, 23.276], [8.461, 0.906, 23.565], [4.964, 9.964, 25.09], [8.46, 9.966, 25.091], [1.464, 9.969, 25.095], [3.426, 7.528, 20.905], [1.137, 10.504, 17.675], [7.35, 2.873, 14.372], [5.283, 9.917, 15.254], [5.392, 1.766, 16.585], [7.945, 8.221, 17.058], [4.62, 4.487, 16.848], [2.666, 0.026, 15.187], [8.153, 4.186, 15.314], [1.426, 1.283, 21.39], [0.827, 2.989, 17.237], [4.239, 0.411, 16.239], [6.986, 5.914, 19.34], [1.863, 6.579, 15.898], [0.718, 6.5, 14.444], [4.269, 3.085, 17.777], [6.374, 8.136, 17.772], [1.557, 5.311, 17.096], [8.751, 9.622, 17.894], [8.741, 6.606, 17.288], [7.056, 5.466, 15.286], [10.246, 6.38, 19.397], [7.393, 0.404, 13.738], [5.036, 6.366, 18.01], [7.658, 8.545, 15.367], [0.921, 0.143, 15.884], [4.219, 9.999, 17.764], [3.014, 2.028, 16.804]]}, "run_times": ["melt and quench of 2 cells with the learned potential PET-MAD, 64 runs (171 atoms): 2,325 to 6,696 s each on 4 vCPUs (AMD EPYC, Intel Xeon).", "r²SCAN relaxation, 127 runs (171 atoms): 141 to 1,203 s each on 16 vCPUs (AMD EPYC, Intel Xeon).", "HSE06 single point, 4 runs (171 atoms): 728 to 1,085 s each on 16 vCPUs (AMD EPYC, Intel Xeon)."]}